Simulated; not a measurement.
{"property": "hyperfine couplings of a paramagnetic defect, as ESR and ENDOR would see them", "host": "wurtzite AlN", "formula": "AlN", "defect": "Sc on a site of Al next to a vacancy of N", "symbol": "Sc_Al–v_N", "charge": 0, "spin_S": "1/2", "method": "Every coupling is calculated by DFT, and not measured, in the plane-wave PAW program VASP 6.6.1 (a patched build), with the tensors as in Szász, Hornos, Marsman and Gali (Phys. Rev. B 88, 075202). Each is under its method's name: the screened hybrid HSE06; DD-PBE0, an unscreened hybrid with a share of 1/ε∞ = 0.236 of exact exchange (with ε∞ from r²SCAN in our DFT code); the meta-GGA r²SCAN; or the GGA PBEsol. With less exact exchange a trapped carrier tends to spread further. The cell has 160 sites, on r²SCAN's lattice from our DFT code, with the Γ point alone, a cutoff of 400 eV and the PAW files Al_GW, N and Sc_sv. The starting structure and the spin came from an earlier search over sites, shapes and spins, in r²SCAN and HSE06 in our DFT code. HSE06 relaxed it at that spin, aiming at forces under 0.05 eV/Å. Each method was then made self-consistent at that one structure and spin, from HSE06's orbitals. To show the one k-point's error, which is probably smaller in the hybrids, PBEsol was also run on a 2×2×2 Monkhorst–Pack mesh. The contact term includes VASP's perturbative term for the core's polarisation at N and Sc, which VASP finds with a GGA's potential in every method. It leaves out the frozen core's polarisation at Al. The calculation is scalar-relativistic, with no spin–orbit coupling, and so has no g shift and no orbital term. It has no vibrations either. Nuclear spins, moments and abundances are from EasySpin's table, after Stone (IAEA INDC(NDS)-0658 and 0650).", "lab_check": "Couplings of a host's own d metal, or of a guest like it, with spin in its d shell are hardly checked, and may be as poor as those of other transition metals. For transition-metal guests' own nuclei, the method missed its check against 28 measured couplings: HSE06's median error in a coupling's size was 39%, with 8 within 30%. DD-PBE0's was 39%, r²SCAN's 51% and PBEsol's 48%. Even the 16 d³ and d⁵ ions of V to Fe, which have little orbital moment, were all too small in size in HSE06, by 30 to 57%. The 5 d⁷ and d⁸ ions of Co, Ni and Cu, whose orbital term is left out, were all too large, by 15 to 216%. For nuclei other than transition-metal guests' own, the method passed its check against 73 measured couplings of 45 centres: HSE06's median error in a coupling's size was 7%, with 65 within 30%. DD-PBE0's was 7%, r²SCAN's 10% and PBEsol's 19%. HSE06's median error in 16 measured quadrupole couplings' sizes was 8%, and 58 of 71 centres had the point group of their source's model. Signs weren't checked, and many of the measured values were read from abstracts or from others' tables. Another 8 measured centres have no finished calculation.", "known_error": "In tests in HSE06 on a few centres, the largest coupling of the atom with the most spin changed by up to 7% in a cell twice as large (5 centres, in SiC, AlN, Si₃N₄ and HfO₂), by up to 3% with a higher cutoff and finer grids (9 centres), and by under 1% when relaxed further (10). In the first two of those tests, weaker couplings changed by up to 11% and 6%. All of those were at the Γ point. For five more centres in smaller cells of InGaZnO₄, In₂O₃ and ZnO, three of them at a mean-value point, the higher cutoff and finer grids changed none by over 4%. In narrower gaps the spin reaches further, and the errors are larger: for Se⁺ in Si, in PBEsol, 512 sites on a mesh changed the nearest Si's coupling by about 20%, and a weaker one by over a factor of two. Each PAW file was tested on a few small radicals or free ions, against all-electron X2C in PySCF in the same functional, with the coupling's operator by our own code. Each isotope below has VASP's error in a for the worst test with s-like spin, and for the worst with pure p or d spin, whose a comes from polarisation alone, where there was such a test. Those errors are percentages of the all-electron HSE06 value, and a positive one lies on the side away from zero. With p or d spin, much of r²SCAN's and PBEsol's difference from HSE06 in a is this error in the core's treatment, so b and the atoms' spins compare the functionals more fairly. The field gradients weren't tested in that way. Quadrupole couplings of B, Zn, Ga, Ge and In may be somewhat off. Searching 61 defects again, with three times the random moves, found a lower state at 7 of their 183 stable charges (4%).", "definitions": "Couplings are for H = S·A·I, with the state's whole spin S, and include the sign of the isotope's magnetic moment. The isotropic part a is the contact term. The axial part b is half of the dipolar principal value of largest size, so an axial tensor has a + 2b along its axis and a − b across it. At g = 2, 28.0 MHz splits a line by 1 mT. Vzz is the electric field gradient's principal value of largest size, and η is |Vxx − Vyy|/|Vzz|. In the methods other than HSE06, b and Vzz are from the principal values whose axes lie nearest to HSE06's. An atom's spin is the net spin, in electrons, of all the space that is nearer to it than to any other atom, so a vacancy's is shared among its neighbours. The parts by angular momentum are those within its PAW sphere, which misses much of a diffuse orbital and can take in some of a neighbour's. Places are in Å from the defect's middle. They and the axes are in the Cartesian frame of the primitive cell below. A small v is a vacancy.", "notes": ["Spin lies in the d shell of Sc. Except in high-spin d⁵ and octahedral d³, the missing orbital term can change its couplings by up to a factor of three, or even their sign.", "The quadrupole coupling of Al may be somewhat too small, through its PAW file."], "structure_in_HSE06": {"in_words": "One Sc lies on a 4-fold site of Al, with 4 N at 2.08 to 2.88 Å. A 4-fold site of N is empty, 1.72 Å from the Sc.", "atoms_as_element_x_y_z_spin": ["Sc -0.71 0.41 0.24 0.36", "Al 0.77 -0.45 -2.13 0.04", "Al 2.27 0.54 0.31 0.16", "Al 0.67 -2.24 0.30 0.16", "N -0.84 2.42 -0.28 0.01", "N -2.52 -0.49 -0.28 0.01", "N -0.83 0.48 2.33 0.00"]}, "spin_on_all_atoms_by_element": {"HSE06": {"Al": 0.43, "N": 0.21, "Sc": 0.36}, "DD-PBE0": {"Al": 0.43, "N": 0.21, "Sc": 0.36}, "r²SCAN": {"Al": 0.43, "N": 0.21, "Sc": 0.36}, "PBEsol": {"Al": 0.44, "N": 0.22, "Sc": 0.34}, "PBEsol on the mesh": {"Al": 0.44, "N": 0.22, "Sc": 0.34}}, "isotopes": {"⁴⁵Sc": {"I": "7/2", "γ/2π_MHz/T": 10.359, "Q_barn": -0.22, "natural_abundance_percent": 100.0, "tests_on_radicals": {"with pure d spin": {"all_electron_a_in_HSE06_MHz": -230, "VASP's_error_percent": {"HSE06": 3, "r²SCAN": -24, "PBEsol": 4}}, "with s-like spin": {"all_electron_a_in_HSE06_MHz": 1569, "VASP's_error_percent": {"HSE06": -4, "r²SCAN": 1, "PBEsol": -4}}, "VASP's_error_in_b_in_HSE06_percent": 13}}, "²⁷Al": {"I": "5/2", "γ/2π_MHz/T": 11.103, "Q_barn": 0.1466, "natural_abundance_percent": 100.0, "tests_on_radicals": {"with s-like spin": {"all_electron_a_in_HSE06_MHz": 640, "VASP's_error_percent": {"HSE06": -1, "r²SCAN": -5, "PBEsol": 0}}, "with pure p spin": {"all_electron_a_in_HSE06_MHz": -118, "VASP's_error_percent": {"HSE06": 4, "r²SCAN": 11, "PBEsol": -4}}, "VASP's_error_in_b_in_HSE06_percent": 0}}, "¹⁴N": {"I": "1", "γ/2π_MHz/T": 3.078, "Q_barn": 0.02044, "natural_abundance_percent": 99.632, "tests_on_radicals": {"with s-like spin": {"all_electron_a_in_HSE06_MHz": 127, "VASP's_error_percent": {"HSE06": 2, "r²SCAN": 13, "PBEsol": 5}}, "with pure p spin": {"all_electron_a_in_HSE06_MHz": 26.2, "VASP's_error_percent": {"HSE06": 6, "r²SCAN": 67, "PBEsol": 22}}, "VASP's_error_in_b_in_HSE06_percent": 3}}}, "about_the_shells": "No symmetry was imposed on the runs. The approximate point group has those of the crystal's operations that keep the nearby atoms within 0.07 Å (0.2 Å in a flexible network, if its bonds match), and the main spins and their couplings within 15%, in HSE06 or on a mesh if one was run. Spins and tensors are averaged over it, since the supercell and its k-point often have less symmetry than the defect. Where they split like nuclei by more than that, the group found is too low. A shell is the nuclei of one element that lie about as far from the defect's middle and whose principal values match within about 5% of the largest, by symmetry or by chance. Its values are their mean, and its place, neighbours and axis are those of one of them. Only the defect's own atoms, those with the most spin and the most strongly coupled are given, and none that lies nearly as close to the defect's image in the next cell. The values are for one frozen structure, whose spin can be gathered on fewer atoms than ESR finds. A real centre that hops or tunnels between like distortions shows their average, and one on another of the host's sites may differ.", "approximate_point_group": "Cs", "shells": [{"nucleus": "⁴⁵Sc", "count": 1, "role": "the defect's own and the one with the most spin in HSE06", "place_Å": "-0.71 0.41 0.24", "neighbours": "4 N at 2.08 to 2.88 Å", "spin_on_each_atom": {"HSE06": 0.362, "DD-PBE0": 0.361, "r²SCAN": 0.358, "PBEsol": 0.341, "PBEsol on the mesh": 0.338}, "spin_in_its_sphere_in_HSE06": {"s": 0.006, "p": 0.031, "d": 0.234}, "core's_part_of_a_in_HSE06_MHz": -43.0, "axial_b_MHz": {"HSE06": 28.2, "DD-PBE0": 28.3, "r²SCAN": 27.6, "PBEsol": 27.2, "PBEsol on the mesh": 27.5}, "principal_values_in_HSE06_MHz": [69.0, -35.1, 3.65], "axis_of_b_in_HSE06": "0.50 0.87 0.00", "quadrupole_coupling_eQVzz/h_MHz": {"HSE06": 26.8, "DD-PBE0": 26.8, "r²SCAN": 26.4, "PBEsol": 25.5, "PBEsol on the mesh": 25.4}, "η_in_HSE06": 0.14}, {"nucleus": "²⁷Al", "count": 2, "place_Å": "2.27 0.54 0.31", "from_the_nearest_atom_with_the_most_spin_Å": 2.99, "neighbours": "3 N at 1.89 to 1.92 Å", "spin_on_each_atom": {"HSE06": 0.161, "DD-PBE0": 0.16, "r²SCAN": 0.163, "PBEsol": 0.151, "PBEsol on the mesh": 0.152}, "spin_in_its_sphere_in_HSE06": {"s": 0.021, "p": 0.034, "d": 0.006}, "isotropic_a_MHz": {"HSE06": 195, "DD-PBE0": 195, "r²SCAN": 210, "PBEsol": 188, "PBEsol on the mesh": 191}, "axial_b_MHz": {"HSE06": 15.0, "DD-PBE0": 15.0, "r²SCAN": 15.5, "PBEsol": 13.6, "PBEsol on the mesh": 13.6}, "principal_values_in_HSE06_MHz": [225, 181, 179], "axis_of_b_in_HSE06": "0.94 0.17 0.31", "quadrupole_coupling_eQVzz/h_MHz": {"HSE06": -5.15, "DD-PBE0": -5.15, "r²SCAN": -4.89, "PBEsol": -5.07, "PBEsol on the mesh": -4.93}, "η_in_HSE06": 0.95}, {"nucleus": "²⁷Al", "count": 1, "place_Å": "0.77 -0.45 -2.13", "from_the_nearest_atom_with_the_most_spin_Å": 2.93, "neighbours": "3 N at 1.88 to 1.90 Å", "spin_on_each_atom": {"HSE06": 0.042, "DD-PBE0": 0.043, "r²SCAN": 0.038, "PBEsol": 0.052, "PBEsol on the mesh": 0.053}, "spin_in_its_sphere_in_HSE06": {"s": -0.004, "p": -0.003, "d": 0.006}, "isotropic_a_MHz": {"HSE06": -36.4, "DD-PBE0": -35.6, "r²SCAN": -43.2, "PBEsol": -20.4, "PBEsol on the mesh": -20.1}, "axial_b_MHz": {"HSE06": -2.67, "DD-PBE0": -2.62, "r²SCAN": -2.85, "PBEsol": -1.89, "PBEsol on the mesh": -1.92}, "principal_values_in_HSE06_MHz": [-41.7, -35.5, -31.9], "axis_of_b_in_HSE06": "0.31 -0.18 0.93", "quadrupole_coupling_eQVzz/h_MHz": {"HSE06": 10.7, "DD-PBE0": 10.7, "r²SCAN": 9.89, "PBEsol": 10.2, "PBEsol on the mesh": 10.0}, "η_in_HSE06": 0.32}, {"nucleus": "²⁷Al", "count": 2, "place_Å": "3.85 3.20 0.35", "from_the_nearest_atom_with_the_most_spin_Å": 5.35, "neighbours": "4 N at 1.87 to 1.90 Å", "spin_on_each_atom": {"HSE06": 0.008, "DD-PBE0": 0.008, "r²SCAN": 0.009, "PBEsol": 0.009, "PBEsol on the mesh": 0.009}, "spin_in_its_sphere_in_HSE06": {"s": 0.003, "p": 0.003, "d": 0.001}, "isotropic_a_MHz": {"HSE06": 22.8, "DD-PBE0": 22.9, "r²SCAN": 24.9, "PBEsol": 25.8, "PBEsol on the mesh": 25.7}, "axial_b_MHz": {"HSE06": 1.6, "DD-PBE0": 1.61, "r²SCAN": 1.71, "PBEsol": 1.64, "PBEsol on the mesh": 1.62}, "principal_values_in_HSE06_MHz": [26.0, 21.2, 21.1], "axis_of_b_in_HSE06": "0.83 0.28 0.48", "quadrupole_coupling_eQVzz/h_MHz": {"HSE06": 2.06, "DD-PBE0": 2.06, "r²SCAN": 2.03, "PBEsol": 2.0, "PBEsol on the mesh": 1.98}, "η_in_HSE06": 0.22}, {"nucleus": "¹⁴N", "count": 2, "place_Å": "-0.88 -3.16 -0.25", "from_the_nearest_atom_with_the_most_spin_Å": 3.62, "neighbours": "4 Al at 1.87 to 1.89 Å", "spin_on_each_atom": {"HSE06": 0.053, "DD-PBE0": 0.053, "r²SCAN": 0.055, "PBEsol": 0.053, "PBEsol on the mesh": 0.053}, "spin_in_its_sphere_in_HSE06": {"s": 0.007, "p": 0.029}, "isotropic_a_MHz": {"HSE06": 19.9, "DD-PBE0": 19.9, "r²SCAN": 22.1, "PBEsol": 18.9, "PBEsol on the mesh": 19.4}, "core's_part_of_a_in_HSE06_MHz": -1.93, "axial_b_MHz": {"HSE06": 2.33, "DD-PBE0": 2.33, "r²SCAN": 2.46, "PBEsol": 2.23, "PBEsol on the mesh": 2.24}, "principal_values_in_HSE06_MHz": [24.6, 17.7, 17.5], "axis_of_b_in_HSE06": "0.34 0.94 0.05", "quadrupole_coupling_eQVzz/h_MHz": {"HSE06": -0.16, "DD-PBE0": -0.16, "r²SCAN": -0.14, "PBEsol": -0.15, "PBEsol on the mesh": -0.15}, "η_in_HSE06": 0.59}, {"nucleus": "²⁷Al", "count": 2, "place_Å": "-2.40 3.20 0.35", "from_the_nearest_atom_with_the_most_spin_Å": 3.26, "neighbours": "4 N at 1.86 to 1.90 Å", "spin_on_each_atom": {"HSE06": 0.002, "DD-PBE0": 0.003, "r²SCAN": 0.003, "PBEsol": 0.003, "PBEsol on the mesh": 0.003}, "spin_in_its_sphere_in_HSE06": {"s": 0.001, "p": 0.001}, "isotropic_a_MHz": {"HSE06": 9.48, "DD-PBE0": 9.57, "r²SCAN": 9.58, "PBEsol": 10.1, "PBEsol on the mesh": 11.2}, "axial_b_MHz": {"HSE06": 0.79, "DD-PBE0": 0.8, "r²SCAN": 0.8, "PBEsol": 0.81, "PBEsol on the mesh": 0.79}, "principal_values_in_HSE06_MHz": [11.1, 8.69, 8.68], "axis_of_b_in_HSE06": "0.68 -0.68 -0.25", "quadrupole_coupling_eQVzz/h_MHz": {"HSE06": 2.33, "DD-PBE0": 2.34, "r²SCAN": 2.29, "PBEsol": 2.26, "PBEsol on the mesh": 2.25}, "η_in_HSE06": 0.99}, {"nucleus": "¹⁴N", "count": 2, "place_Å": "2.26 0.48 2.22", "from_the_nearest_atom_with_the_most_spin_Å": 3.58, "neighbours": "4 Al at 1.89 to 1.92 Å", "spin_on_each_atom": {"HSE06": 0.014, "DD-PBE0": 0.014, "r²SCAN": 0.014, "PBEsol": 0.014, "PBEsol on the mesh": 0.014}, "spin_in_its_sphere_in_HSE06": {"s": 0.002, "p": 0.007}, "isotropic_a_MHz": {"HSE06": 5.7, "DD-PBE0": 5.69, "r²SCAN": 5.93, "PBEsol": 5.37, "PBEsol on the mesh": 5.56}, "core's_part_of_a_in_HSE06_MHz": -0.47, "axial_b_MHz": {"HSE06": 0.69, "DD-PBE0": 0.69, "r²SCAN": 0.71, "PBEsol": 0.61, "PBEsol on the mesh": 0.6}, "principal_values_in_HSE06_MHz": [7.07, 5.05, 4.97], "axis_of_b_in_HSE06": "0.64 0.03 0.77", "quadrupole_coupling_eQVzz/h_MHz": {"HSE06": 0.44, "DD-PBE0": 0.44, "r²SCAN": 0.46, "PBEsol": 0.44, "PBEsol on the mesh": 0.41}, "η_in_HSE06": 0.36}, {"nucleus": "¹⁴N", "count": 2, "place_Å": "0.72 -2.23 -2.73", "from_the_nearest_atom_with_the_most_spin_Å": 4.23, "neighbours": "4 Al at 1.88 to 1.90 Å", "spin_on_each_atom": {"HSE06": 0.01, "DD-PBE0": 0.01, "r²SCAN": 0.01, "PBEsol": 0.011, "PBEsol on the mesh": 0.011}, "spin_in_its_sphere_in_HSE06": {"s": 0.001, "p": 0.005}, "isotropic_a_MHz": {"HSE06": 3.32, "DD-PBE0": 3.33, "r²SCAN": 3.67, "PBEsol": 3.68, "PBEsol on the mesh": 3.96}, "core's_part_of_a_in_HSE06_MHz": -0.32, "axial_b_MHz": {"HSE06": 0.51, "DD-PBE0": 0.51, "r²SCAN": 0.54, "PBEsol": 0.53, "PBEsol on the mesh": 0.53}, "principal_values_in_HSE06_MHz": [4.33, 2.86, 2.76], "axis_of_b_in_HSE06": "-0.32 0.46 0.83", "quadrupole_coupling_eQVzz/h_MHz": {"HSE06": 0.26, "DD-PBE0": 0.26, "r²SCAN": 0.27, "PBEsol": 0.25, "PBEsol on the mesh": 0.23}, "η_in_HSE06": 0.67}], "agreement_between_methods": {"about": "Each is against HSE06. The overlap is 1 − Σ|s − s′|/Σ(|s| + |s′|) over all atoms, and is 1 where their spins are the same. The counts and the mean are over the shells above that have a principal value of 5 MHz or more in HSE06, and the mean is of the changes' sizes, in the principal value whose axis lies nearest to that of HSE06's largest. DD-PBE0 has nearly HSE06's share of exact exchange in this host, so their agreement is little test.", "DD-PBE0": {"overlap_of_the_atoms'_spins": 1.0, "shells_with_the_same_sign_of_a": "7 of 7", "same_strongest_shell": true, "mean_change_in_the_largest_principal_value_percent": 1}, "r²SCAN": {"overlap_of_the_atoms'_spins": 0.98, "shells_with_the_same_sign_of_a": "7 of 7", "same_strongest_shell": true, "mean_change_in_the_largest_principal_value_percent": 15}, "PBEsol": {"overlap_of_the_atoms'_spins": 0.96, "shells_with_the_same_sign_of_a": "7 of 7", "same_strongest_shell": true, "mean_change_in_the_largest_principal_value_percent": 13}}, "host_crystal": {"space_group": "P6_3mc", "primitive_cell_Å": ["3.1071 0.0000 0.0000", "-1.5536 2.6908 0.0000", "0.0000 0.0000 4.9789"], "supercell_matrix": [[-4, 0, 0], [1, -2, 2], [2, 5, 0]], "nearest_image_Å": 12.4}, "run_times": ["a rough start in PBEsol or PBEsol+U, an HSE06 relaxation, and the couplings in HSE06 and then in the three other methods, and in PBEsol on a mesh, in VASP (159 atoms): 3,360 s on 16 vCPUs (AMD EPYC)."]}